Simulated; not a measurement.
{"formula": "C9H6O7Sr", "space_group": "P-1", "property": "electric field gradients and quadrupole couplings", "method": {"name": "r²SCAN+rVV10", "program": "dft", "known_error": "In our tests on 74 crystals, 83 quadrupole couplings of various elements lay typically 10% from the measured ones, and within 25% four times in five, though small ones can be far off."}, "notes": ["The gradients are for atoms at rest. Vzz is the tensor's principal value of largest size. A coupling is the size of eQVzz/h, for the isotope's tabulated quadrupole moment Q (Stone, IAEA, INDC(NDS)-0833, 2021). A site's number counts its element's sites in the structure's order.", "Our tests had no ²H. Where water or a CH₃, NH₃ or NH₄ group turns, a measured coupling is an average, and can be far smaller.", "The remaining notes are on the crystal's structure and ground state.", "The gap in r²SCAN+rVV10 is typically 20 to 30% too narrow, by our tests."], "caution": "Some of these results are doubtful; see the notes after them.", "structure": {"cell": {"a": 6.704, "b": 6.841, "c": 10.723, "alpha": 88.6, "beta": 83.07, "gamma": 73.5}, "sites": [["Sr", "2i", 0.2372, 0.2536, 0.0523], ["H", "2i", 0.2221, 0.1862, 0.6275], ["H", "2i", 0.2734, 0.6892, 0.6064], ["H", "2i", 0.3296, 0.8629, 0.8279], ["H", "2i", 0.4197, 0.2257, 0.3197], ["H", "2i", 0.4111, 0.6215, 0.8139], ["H", "2i", 0.469, 0.3239, 0.5826], ["C", "2i", 0.0137, 0.7858, 0.149], ["C", "2i", 0.0115, 0.7506, 0.5012], ["C", "2i", 0.0572, 0.2172, 0.6175], ["C", "2i", 0.0862, 0.7732, 0.2764], ["C", "2i", 0.1355, 0.245, 0.3836], ["C", "2i", 0.2237, 0.7121, 0.5134], ["C", "2i", 0.2993, 0.7349, 0.2891], ["C", "2i", 0.3667, 0.7039, 0.4077], ["C", "2i", 0.454, 0.742, 0.1773], ["O", "2i", 0.0762, 0.2692, 0.2787], ["O", "2i", 0.0984, 0.6377, 0.0739], ["O", "2i", 0.1327, 0.0639, 0.8776], ["O", "2i", 0.3319, 0.2147, 0.4029], ["O", "2i", 0.3744, 0.397, 0.8378], ["O", "2i", 0.408, 0.8898, 0.1035], ["O", "2i", 0.4572, 0.7479, 0.8084]], "relaxed_in": "r²SCAN+rVV10", "starting_structure": "a measured one from the Crystallography Open Database"}, "values": {"sites": {"Sr": {"Vzz_1e21_V_per_m2": 6.31, "asymmetry": 0.17, "isotope": "87Sr", "quadrupole_coupling_size_MHz": 46.5, "highest_NQR_line_MHz": 7.74}, "H1": {"Vzz_1e21_V_per_m2": 2.89, "asymmetry": 0.05, "isotope": "2H", "quadrupole_coupling_size_MHz": 0.2, "highest_NQR_line_MHz": 0.152}, "H2": {"Vzz_1e21_V_per_m2": 2.85, "asymmetry": 0.04, "isotope": "2H", "quadrupole_coupling_size_MHz": 0.197, "highest_NQR_line_MHz": 0.149}, "H3": {"Vzz_1e21_V_per_m2": 3.09, "asymmetry": 0.11, "isotope": "2H", "quadrupole_coupling_size_MHz": 0.214, "highest_NQR_line_MHz": 0.166}, "H4": {"Vzz_1e21_V_per_m2": 2.03, "asymmetry": 0.14, "isotope": "2H", "quadrupole_coupling_size_MHz": 0.14, "highest_NQR_line_MHz": 0.11}, "H5": {"Vzz_1e21_V_per_m2": 2.83, "asymmetry": 0.13, "isotope": "2H", "quadrupole_coupling_size_MHz": 0.195, "highest_NQR_line_MHz": 0.153}, "H6": {"Vzz_1e21_V_per_m2": 2.88, "asymmetry": 0.06, "isotope": "2H", "quadrupole_coupling_size_MHz": 0.199, "highest_NQR_line_MHz": 0.152}, "C1": {"Vzz_1e21_V_per_m2": 3.81, "asymmetry": 0.27}, "C2": {"Vzz_1e21_V_per_m2": 2.21, "asymmetry": 0.67}, "C3": {"Vzz_1e21_V_per_m2": 3.13, "asymmetry": 0.05}, "C4": {"Vzz_1e21_V_per_m2": 2.57, "asymmetry": 0.27}, "C5": {"Vzz_1e21_V_per_m2": 3.71, "asymmetry": 0.78}, "C6": {"Vzz_1e21_V_per_m2": 3.44, "asymmetry": 0.08}, "C7": {"Vzz_1e21_V_per_m2": 2.74, "asymmetry": 0.31}, "C8": {"Vzz_1e21_V_per_m2": 3.16, "asymmetry": 0.12}, "C9": {"Vzz_1e21_V_per_m2": 3.8, "asymmetry": 0.26}, "O1": {"Vzz_1e21_V_per_m2": -14.0, "asymmetry": 0.29, "Vzz_axis": "at 89° to its shortest bond (to C)", "isotope": "17O", "quadrupole_coupling_size_MHz": 8.69, "highest_NQR_line_MHz": 2.56}, "O2": {"Vzz_1e21_V_per_m2": -12.0, "asymmetry": 0.66, "Vzz_axis": "at 89° to its shortest bond (to C)", "isotope": "17O", "quadrupole_coupling_size_MHz": 7.43, "highest_NQR_line_MHz": 2.08}, "O3": {"Vzz_1e21_V_per_m2": -12.6, "asymmetry": 0.58, "Vzz_axis": "at 90° to its shortest bond (to C)", "isotope": "17O", "quadrupole_coupling_size_MHz": 7.81, "highest_NQR_line_MHz": 2.22}, "O4": {"Vzz_1e21_V_per_m2": 12.3, "asymmetry": 0.14, "Vzz_axis": "at 47° to the line to its nearest atom, an H", "isotope": "17O", "quadrupole_coupling_size_MHz": 7.59, "highest_NQR_line_MHz": 2.27}, "O5": {"Vzz_1e21_V_per_m2": -12.1, "asymmetry": 0.56, "Vzz_axis": "at 90° to its shortest bond (to C)", "isotope": "17O", "quadrupole_coupling_size_MHz": 7.52, "highest_NQR_line_MHz": 2.14}, "O6": {"Vzz_1e21_V_per_m2": -12.1, "asymmetry": 0.61, "Vzz_axis": "at 89° to its shortest bond (to C)", "isotope": "17O", "quadrupole_coupling_size_MHz": 7.49, "highest_NQR_line_MHz": 2.11}, "O7": {"Vzz_1e21_V_per_m2": -11.1, "asymmetry": 0.82, "Vzz_axis": "at 88° to the line to its nearest atom, an H", "isotope": "17O", "quadrupole_coupling_size_MHz": 6.87, "highest_NQR_line_MHz": 1.87}}}, "ground_state": {"method": "r²SCAN+rVV10", "program": "dft", "energy_above_hull_meV_per_atom": 132, "magnetic_order": "none"}, "notes_on_the_results": {"notes": ["By Löwdin's projections, O1's p orbital along the axis of Vzz holds 1.82 electrons, and the two across it 1.48 each on average; O3's p orbital along the axis of Vzz holds 1.81 electrons, and the two across it 1.51 each on average; O4's p orbital along the axis of Vzz holds 1.37 electrons, and the two across it 1.73 each on average. These counts move charge from anions to cations, so they compare only between sites with like neighbours, and to about 0.03 electron. In our tests such counts followed large changes of a gradient, but not always those of about 10%.", "Where the asymmetry is near 1, Vzz's sign and axis say little."]}, "run_times": {"this_property": ["r²SCAN+rVV10 single point with electric field gradients (46 atoms, 90 k-points): 21 s on 16 vCPUs (AMD EPYC).", "r²SCAN+rVV10 single point (46 atoms, 90 k-points): 32 s on 16 vCPUs (AMD EPYC).", "Together these used 14 vCPU-minutes."]}}